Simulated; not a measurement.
{"formula": "Zr2Cr3Mn", "space_group": "C2/m", "property": "relaxed structure and formation energy", "method": {"name": "r²SCAN", "program": "dft", "known_error": "On magnetic metals in our tests, it missed measured formation enthalpies by 0.08 eV per atom and volumes by 2% on average. Its competing phases and elements may have used any of our builds. Put on one zero, their energies agreed within 0.13 meV per atom in nine of ten, but about one magnetic run in fifty ended in another state."}, "notes": ["A learned potential took the relaxation's first steps, and DFT finished it. No distortion of lower symmetry was looked for, except any that an order of spins or orbitals brings, so the crystal may be unstable against one.", "The hull is built from a list of measured and predicted phases of these elements, in the same method. Most of those were relaxed by a learned potential and then loosely by DFT, which in a few left the potential's cell as it was.", "In our tests the cohesive energies of 22 transition metals missed by 0.4 eV per atom on average, and a compound carries its elements' errors in proportion.", "The states at the Fermi level are averaged over about 0.1 eV.", "A label such as Cr1 counts that element's sites, in the structure's order.", "r²SCAN puts the magnetic metals Cr, Fe and Co too low in energy beside many of their compounds, so one that has been made can seem unstable, most of all where that element is among its competing phases. In our tests, the formation energies of CoSb, Co₂P, Zr₂Co, HfCo₂, FeGe, FeSi and Cr₃Si lay about 0.1 to 0.2 eV per atom above measured ones, but those of Pt's alloys with Cr or Fe (CrPt₃, FePt, FePt₃ and Fe₃Pt) lay about as far below.", "r²SCAN can give a metal moments that are too large, or that the real one lacks, and can choose the wrong order.", "r²SCAN's large moments on Cr made several metals' volumes over 5% too large in our tests."], "values": {"formation_energy_eV_per_atom": 0.033, "energy_above_hull_meV_per_atom": 76, "cohesive_energy_eV_per_atom": 4.15, "band_gap_eV": 0.0, "states_at_fermi_level_per_eV_per_atom": 0.68, "unenhanced_sommerfeld_coefficient_mJ_per_K2_per_mol_of_atoms": 1.6, "density_g_per_cm3": 6.55, "volume_Å3_per_atom": 16.61, "magnetic_order": "ferrimagnetic", "kind_of_order_is_decided_in_this_method": true, "net_moment_μB_per_formula_unit": 0.02, "dimensions_of_bonding": 3, "is_polar": false, "nearest_neighbours_Å": {"Cr–Cr": 2.57, "Cr–Mn": 2.57, "Zr–Cr": 2.93}, "neighbours": {"Zr": "9 Cr at 2.93 to 3.12 Å, 3 Mn (1 at 2.93 and 2 at 3.12 Å) and 4 Zr (1 at 3.18, 1 at 3.19 and 2 at 3.20 Å)", "Cr1": "4 Cr at 2.57 Å, 2 Mn at 2.66 Å and 6 Zr (2 at 2.93 and 4 at 3.12 Å) [icosahedron]", "Cr2": "4 Cr (2 at 2.57 and 2 at 2.69 Å), 2 Mn at 2.57 Å and 6 Zr (2 at 2.94, 2 at 3.10 and 2 at 3.11 Å) [icosahedron]", "Mn": "6 Cr (4 at 2.57 and 2 at 2.66 Å) and 6 Zr (2 at 2.93 and 4 at 3.12 Å) [icosahedron]"}, "lowest_mixture_of_other_formulas": [{"formula": "Cr", "share_of_atoms": 0.5}, {"formula": "ZrMn2", "space_group": "P6_3/mmc", "share_of_atoms": 0.25, "formation_energy_eV_per_atom": -0.171, "structure_is_from": "the Materials Project"}, {"formula": "Zr", "share_of_atoms": 0.25}], "energy_above_that_mixture_meV_per_atom": 76}, "structure": {"cell": {"a": 8.769, "b": 5.373, "c": 5.32, "beta": 127.34}, "sites": [["Zr", "4i", 0.3749, 0, 0.6242], ["Cr", "2a", 0, 0, 0], ["Cr", "4e", 0.25, 0.25, 0], ["Mn", "2c", 0, 0, 0.5]], "relaxed_in": "r²SCAN", "before_relaxation": {"source": "a calculated one from the Alexandria database", "space_group": "R-3m", "cell": {"a": 5.024, "c": 12.32}, "sites": [["Zr", "6c", 0, 0, 0.3746], ["Cr", "9d", 0.5, 0, 0.5], ["Mn", "3a", 0, 0, 0]]}}, "notes_on_the_results": {"notes": ["The crystal's relaxation began in space group R-3m with 6 atoms in the primitive cell, and didn't keep that symmetry.", "The formation energy is relative to ω-Zr (lower in r²SCAN than its usual form), antiferromagnetic bcc Cr and antiferromagnetic δ-Mn (lower in r²SCAN than its usual form).", "No other structure of this formula was found to lie lower."]}, "run_times": {"relaxation_and_ground_state": ["The learned potential PET-OMat, first guess at the structure, which DFT may not use (6 atoms): 7 s on 4 vCPUs (Intel Xeon).", "r²SCAN single point, 6 runs (6 atoms, spin-polarised): from 20 s (7×7×7 k-mesh, light settings) to 24 s (400 k-points, light settings) on 4 vCPUs (AMD EPYC), summing to 2.2 min.", "r²SCAN relaxation, 9 runs (spin-polarised): from 10 s (6 atoms, 500 k-points, 4 steps) to 49 s (12 atoms, 216 k-points, 10 steps) on 16 vCPUs (AMD EPYC), summing to 3.1 min.", "r²SCAN single point, 20 runs: from 7 s (6 atoms, 7×7×7 k-mesh, light settings) to 47 s (12 atoms, 200 k-points, spin-polarised, light settings) on 4 vCPUs (AMD EPYC), summing to 6.1 min.", "r²SCAN single point, 9 runs (spin-polarised): from 14 s (12 atoms, 196 k-points, light settings) to 40 s (12 atoms, 512 k-points) on 16 vCPUs (AMD EPYC), summing to 3.3 min.", "r²SCAN single point with band energies (6 atoms, 1,024 k-points, bands at 629 k-points, spin-polarised): 29 s on 16 vCPUs (AMD EPYC).", "Together these used 2.4 vCPU-hours."]}}